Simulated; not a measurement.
{"formula": "CoP2", "space_group": "P2_1/c", "property": "relaxed structure and ground state", "method": {"name": "PBE", "program": "dft", "in_general": "The crystal is relaxed with density functional theory in a plane-wave PAW code, using PBE, a GGA functional, with spin. DFT starts from a learned potential's guess (PET-MAD or PET-OMat) where that lies near the starting structure, and from the starting structure too where the guess goes far. A few collinear magnetic orders are tried wherever a moment survives, and the relaxation keeps the starting symmetry unless such an order lowers it. All this is at 0 K, for perfectly ordered crystals, without zero-point energy, spin–orbit coupling, a Hubbard U or long-range dispersion forces."}, "values": {"volume_Å3_per_atom": 13.09, "density_g_per_cm3": 5.11, "formation_energy_eV_per_atom": -0.57, "band_gap_eV": 0.48, "least_direct_gap_eV": 0.5, "magnetic_order": "none"}, "structure": {"cell": {"a": 5.539, "b": 5.545, "c": 5.613, "beta": 114.35}, "sites": [["Co", "4e", 0.2279, 0.0013, 0.2112], ["P", "4e", 0.1609, 0.1289, 0.8176], ["P", "4e", 0.3425, 0.6272, 0.1312]], "relaxed_in": "PBE", "starting_structure": "a measured one from the Crystallography Open Database", "before_relaxation": {"space_group": "P2_1/c", "cell": {"a": 5.551, "b": 5.549, "c": 5.614, "beta": 114.71}, "sites": [["Co", "4e", 0.2292, 0.0012, 0.2141], ["P", "4e", 0.1617, 0.1279, 0.818], ["P", "4e", 0.341, 0.6267, 0.1352]]}}, "measured": ["Measured at an unlisted temperature: a = 5.551 Å, b = 5.549 Å, c = 5.614 Å and β = 114.71° (Jeitschko et al., Journal of Solid State Chemistry 52, 320, 1984; COD 1536136). The relaxed volume is the same. In the measured cell, the relaxed fractional coordinates put every atom within 0.03 Å of its measured place."], "notes_on_the_results": {"notes": ["Relaxed CoP₂: space group P2_1/c, 12 atoms in the primitive cell, 13.09 Å³ per atom, 5.11 g/cm³", "Neighbours: Co has 6 P at 2.20 to 2.29 Å and 1 Co at 2.66 Å [CoP₆ octahedron, angles 80 to 106°]. P1 has 3 Co (1 at 2.20 and 2 at 2.21 Å) and 1 P at 2.23 Å. P2 has 1 P at 2.23 Å and 3 Co (1 at 2.27, 1 at 2.28 and 1 at 2.29 Å).", "Formation energy: −0.570 eV per atom, from ferromagnetic hcp Co (space group P6_3/mmc) and black P (space group Cmce; measured enthalpies start from red P or else from white P, which lies higher).", "Magnetism: no moments survive from a start with parallel spins.", "Band gap (PBE): 0.48 eV, indirect, from the zone-boundary point k = (0.5, 0, 0) to a point near k = (0.18, 0.42, 0.23). The least direct gap is 0.50 eV, at the zone-boundary point k = (0.5, 0, 0). Here k is in the reciprocal axes of the conventional cell."]}, "run_times": {"this_calculation": ["The learned potential PET-OMat, first guess at the structure, which DFT may not use (12 atoms): 7 s on 4 vCPUs (Intel Xeon).", "PBE single point, 3 runs (12 atoms): from 6 s (60 k-points, spin-polarised) to 11 s (256 k-points) on 4 vCPUs (AMD EPYC), summing to 25 s.", "PBE relaxation (12 atoms, 128 k-points, 6 steps): 13 s on 4 vCPUs (AMD EPYC).", "PBE single point with band energies (12 atoms, 150 k-points, bands at 245 k-points): 8 s on 16 vCPUs (AMD EPYC).", "PBE single point with band energies, 3 runs (12 atoms, 150 k-points): from 7 s (bands at 17 k-points) to 9 s (bands at 60 k-points) on 4 vCPUs (AMD EPYC), summing to 23 s.", "Together these used 6.7 vCPU-minutes."]}}